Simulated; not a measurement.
{"formula": "AgCu3O2", "space_group": "R-3m", "property": "surface energy and band edges", "of": {"face": "(0 1 -1 5)", "terminations": ["half a plane of AgCu, with O at 0.39 Å beneath it as cut", "half a plane of AgCu, with O at 0.39 Å beneath it as cut"]}, "method": {"name": "r²SCAN on a slab", "program": "dft", "known_error": "In our r²SCAN tests on ten faces, ionisation energies were 0.8 eV too low on average and up to 1.7 (MgO and ZnO), and seven faces' affinities 0.4 eV off on average and up to 1.2; the surface energy is untested."}, "notes": ["The cut leaves half of one plane on each side, and a face that ends in a whole plane can have very different values.", "The cut breaks 6.1 Ag–O (2.24 Å) and 2.0 Cu–O (1.82 Å) bonds per nm², besides 6.1 Ag–Cu (2.84 Å) and 4.0 Cu–Cu (2.84 Å) contacts, for the two new faces together.", "The slab's two sides end in the same planes, but their atoms may lie differently, so its energy and stress are their means, and any pair of numbers has one for each.", "The slab is bare and stoichiometric. A learned potential (PET-OMat) chose its cut and starting positions, from which r²SCAN relaxed it, with its middle held. A reconstruction may have been missed.", "The remaining notes are on the crystal's structure and ground state.", "r²SCAN binds monovalent Cu in oxides too weakly against divalent Cu and the metal, by about 0.1 eV for each Cu atom in our test against measurement. So it makes Cu₂O unstable against CuO and Cu, though the real one is stable.", "r²SCAN puts Cu's and Ag's filled d levels too high, so such a compound's gap is typically 0.8 to 1.5 eV too narrow, and can close."], "caution": "Some of these results are doubtful; see the notes after them.", "structure": {"cell": {"a": 5.671, "c": 9.123}, "sites": [["Ag", "3a", 0, 0, 0], ["Cu", "9e", 0.5, 0, 0], ["O", "6c", 0, 0, 0.2457]], "relaxed_in": "r²SCAN", "starting_structure": "a calculated one from the Open Quantum Materials Database", "slab": {"atoms": 120, "thickness_A": 17.1, "surface_cell": {"a": 9.18, "b": 11.34, "gamma": 108.0}}}, "values": {"mean_surface_energy_J_per_m2": 0.54, "ionisation_energy_eV": [5.28, 5.28], "electron_affinity_eV": [4.36, 4.36], "mean_tensile_surface_stress_averaged_over_directions_N_per_m": 0.5, "outer_atoms_move_out_from_slab_middle_A": [{"Cu": -1.1, "Ag": -1.21}, {"Cu": -1.07, "Ag": -1.25}]}, "ground_state": {"method": "r²SCAN", "program": "dft", "energy_above_hull_meV_per_atom": 77, "magnetic_order": "none"}, "notes_on_the_results": {"notes": ["Relaxing forms new Cu–O bonds of 1.89 Å in place of severed ones.", "It moves Cu atoms by up to 1.8 Å, so the values are of a face that has rearranged, and may no longer end as it was cut.", "HSE06 wasn't run on this slab, and so gives no band edges, but it gives the crystal a gap of 1.95 eV.", "Another cut of this face, which the learned potential puts about as low or lower, wasn't calculated to the end or failed a check.", "The remaining notes are on the crystal's structure and ground state.", "The crystal's relaxation moved far from the starting structure."]}, "run_times": {"this_property": ["The learned potential PET-OMat, first guess at the structure, which DFT may not use (6 atoms): 7 s on 4 vCPUs (Intel Xeon).", "The learned potential PET-OMat, screening and relaxations of candidate slabs, 3 runs (at most 128 atoms): from 51 s (1 face) to 8.0 min (12 faces) on 16 vCPUs (AMD EPYC), summing to 15 min.", "r²SCAN relaxation in a fixed cell, 6 runs (cell with vacuum): from 7 s (30 atoms, 16 k-points, 6 steps) to 6.6 min (120 atoms, 6 k-points, 5 steps) on 16 vCPUs, summing to 12 min.", "r²SCAN single point, 7 runs: from 12 s (6 atoms, 300 k-points) to 46 s (30 atoms, 25 k-points, cell with vacuum) on 4 vCPUs (Intel Xeon), summing to 3.4 min.", "r²SCAN single point, 9 runs: from 17 s (30 atoms, 25 k-points, cell with vacuum) to 13 min (120 atoms, 40 k-points, cell with vacuum) on 16 vCPUs, summing to 32 min.", "r²SCAN single point with band energies, 3 runs (cell with vacuum): from 11 s (42 atoms, 25 k-points, bands at 12 k-points) to 11 min (120 atoms, 12 k-points, bands at 14 k-points) on 16 vCPUs, summing to 12 min.", "r²SCAN single point with band energies, 2 runs (6 atoms, bands at 1 k-point): 5 s (200 k-points) and 6 s (175 k-points) on 4 vCPUs (Intel Xeon).", "HSE06 single point with band energies (6 atoms, 175 k-points, bands at 4 k-points): 24 s on 16 vCPUs (Intel Xeon).", "HSE06 single point, 2 runs (30 atoms, 9 k-points, cell with vacuum): 56 s to 1.8 min each on 16 vCPUs (Intel Xeon).", "Together these used 20 vCPU-hours.", "These runs were for 4 cuts of its faces together."]}}